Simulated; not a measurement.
{"material": "amorphous Al₀.₈Si₀.₂O₁.₁₆N₀.₂₉ on GaN", "family": "amorphous insulators on GaN and silicon carbide", "design": {"channel": "GaN", "host": "Al", "guest": "Si", "share": 0.2, "nitrogen": 0.2}, "what": "one periodic stack of amorphous Al₀.₈Si₀.₂O₁.₁₆N₀.₂₉ and GaN(0001), with two interfaces", "formula": "Al44Ga120H18N138O70Si11", "method": "Quenched from the melt with the learned potential PET-MAD, and partly relaxed in r²SCAN with the channel's inner planes held. The barriers use this stack's line-up, HSE06 edges for the channel, and dielectric-dependent PBE0 edges for the vibrating glass. The channel is two mirrored halves, whose backs are capped with hydrogen and face each other across a gap.", "check_against_measurements": {"summary": "Barriers for holes were compared with 18 photoemission values from three groups, mostly of simple oxides on GaN. A change of insulator within one group's values was 0.63 eV off, against 1.03 eV for predicting no change, but among the metal oxides alone it was hardly better than predicting no change. Barriers for electrons failed the same check (1.6 eV off, no better than no change), and oxynitrides, the interface's own dipole and the other properties are unchecked.", "properties": {"barrier for holes": {"bar": "missed, with an error in a change of 0.63 eV, where 0.5 was allowed and predicting no change gives 1.03", "least_change_taken_as_resolved": "0.65 eV"}}, "failed": {"barrier for electrons": "an error in a change of 1.63 eV, against a bar of 0.50 and 1.60 for predicting no change"}}, "known_limit": "Against 12 measured cases on GaN and SiC, ten of this method's conduction edges were within about 0.8 eV, as often high as low. MgO's was about 3 eV too low, and that of an oxide of Al and Ti 1.5 eV too high. So a change in the barrier for electrons between insulators was no better than predicting none.", "caveats": ["By our own rule, a cell is partly crystallised if its cations' strongest Bragg peak is over half a perfect crystal's. Glassy ones have 0.15 to 0.4 of it, and some lie between.", "The hybrid's gaps of these glasses can miss those of real films by about 2 eV either way. Silica's is 9.9 eV against a measured 8.9 (Afanas'ev and Stesmans, 2000), and MgO's barriers on GaN are 2.3 eV for holes and 0.1 for electrons, against a measured 1.2 and 2.8 (Supardan and colleagues, 2019)."], "against_photoemission": "This very pair wasn't compared. In the check's Al₂O₃ on GaN, the insulator's conduction edge over the channel's valence edge is 0.13 eV above the median of 3 series of measurements (whose values span 0.8 eV), and the barrier for holes is within 0.1 eV of the median of 2 series of measurements (whose values span 0.8 eV). Nitrogen moves the valence edge, and this design may miss by another amount.", "quench_ps": 13.8, "partly_crystallised": false, "strongest_bragg_peak_of_the_cations": 0.263, "barriers_ev": {"electrons": 1.819, "holes": 1.488}, "r2scan_gap_at_one_k_point_ev": 1.763, "largest_force_left_ev_angstrom": 0.077, "structure_from_learned_potential": {"lattice_angstrom": [[9.567, 5.524, 0.0], [-9.567, 5.524, 0.0], [0.0, 0.0, 45.884]], "sites_fractional": [["Ga", 0.0064, 0.5081, 0.6129], ["Ga", 0.1735, 0.8357, 0.6117], ["Ga", 0.0102, 0.0069, 0.6144], ["Ga", 0.1705, 0.3379, 0.6087], ["Ga", 0.3363, 0.6675, 0.61], ["Ga", 0.3407, 0.1741, 0.6109], ["Ga", 0.5, 0.5057, 0.6129], ["Ga", 0.668, 0.8411, 0.6126], ["Ga", 0.5069, 0.0046, 0.6109], ["Ga", 0.6757, 0.3444, 0.6115], ["Ga", 0.8408, 0.6735, 0.6133], ["Ga", 0.8437, 0.1756, 0.6122], ["N", 0.1705, 0.6702, 0.597], ["N", 0.34, 0.005, 0.5978], ["N", 0.172, 0.1701, 0.5967], ["N", 0.3388, 0.5039, 0.596], ["N", 0.5011, 0.8371, 0.5969], ["N", 0.5077, 0.3424, 0.5977], ["N", 0.6706, 0.6731, 0.6], ["N", 0.8401, 0.0051, 0.5994], ["N", 0.673, 0.1732, 0.5989], ["N", 0.841, 0.5079, 0.5976], ["N", 0.0073, 0.8394, 0.5987], ["N", 0.005, 0.3424, 0.5971], ["Ga", 0.1665, 0.6667, 0.5549], ["Ga", 0.3339, 0.0004, 0.555], ["Ga", 0.1668, 0.1661, 0.5548], ["Ga", 0.3346, 0.5004, 0.5542], ["Ga", 0.5, 0.8336, 0.5546], ["Ga", 0.5009, 0.3348, 0.5552], ["Ga", 0.6671, 0.6672, 0.5561], ["Ga", 0.8349, 0.0007, 0.556], ["Ga", 0.6677, 0.1678, 0.5554], ["Ga", 0.8349, 0.5015, 0.5552], ["Ga", 0.001, 0.8345, 0.5558], ["Ga", 0.0005, 0.3351, 0.5548], ["N", 0.0, 0.5, 0.5409], ["N", 0.1667, 0.8333, 0.5409], ["N", 0.0, 0.0, 0.5409], ["N", 0.1667, 0.3333, 0.5409], ["N", 0.3333, 0.6667, 0.5409], ["N", 0.3333, 0.1667, 0.5409], ["N", 0.5, 0.5, 0.5409], ["N", 0.6667, 0.8333, 0.5409], ["N", 0.5, 0.0, 0.5409], ["N", 0.6667, 0.3333, 0.5409], ["N", 0.8333, 0.6667, 0.5409], ["N", 0.8333, 0.1667, 0.5409], ["Ga", 0.0, 0.5, 0.4983], ["Ga", 0.1667, 0.8333, 0.4983], ["Ga", 0.0, 0.0, 0.4983], ["Ga", 0.1667, 0.3333, 0.4983], ["Ga", 0.3333, 0.6667, 0.4983], ["Ga", 0.3333, 0.1667, 0.4983], ["Ga", 0.5, 0.5, 0.4983], ["Ga", 0.6667, 0.8333, 0.4983], ["Ga", 0.5, 0.0, 0.4983], ["Ga", 0.6667, 0.3333, 0.4983], ["Ga", 0.8333, 0.6667, 0.4983], ["Ga", 0.8333, 0.1667, 0.4983], ["N", 0.1667, 0.6667, 0.4843], ["N", 0.3333, 1.0, 0.4843], ["N", 0.1667, 0.1667, 0.4843], ["N", 0.3333, 0.5, 0.4843], ["N", 0.5, 0.8333, 0.4843], ["N", 0.5, 0.3333, 0.4843], ["N", 0.6667, 0.6667, 0.4843], ["N", 0.8333, 1.0, 0.4843], ["N", 0.6667, 0.1667, 0.4843], ["N", 0.8333, 0.5, 0.4843], ["N", 0.0, 0.8333, 0.4843], ["N", 1.0, 0.3333, 0.4843], ["Ga", 0.1667, 0.6667, 0.4417], ["Ga", 0.3333, 1.0, 0.4417], ["Ga", 0.1667, 0.1667, 0.4417], ["Ga", 0.3333, 0.5, 0.4417], ["Ga", 0.5, 0.8333, 0.4417], ["Ga", 0.5, 0.3333, 0.4417], ["Ga", 0.6667, 0.6667, 0.4417], ["Ga", 0.8333, 1.0, 0.4417], ["Ga", 0.6667, 0.1667, 0.4417], ["Ga", 0.8333, 0.5, 0.4417], ["Ga", 0.0, 0.8333, 0.4417], ["Ga", 1.0, 0.3333, 0.4417], ["N", 0.0, 0.5, 0.4277], ["N", 0.1667, 0.8333, 0.4277], ["N", 0.0, 0.0, 0.4277], ["N", 0.1667, 0.3333, 0.4277], ["N", 0.3333, 0.6667, 0.4277], ["N", 0.3333, 0.1667, 0.4277], ["N", 0.5, 0.5, 0.4277], ["N", 0.6667, 0.8333, 0.4277], ["N", 0.5, 0.0, 0.4277], ["N", 0.6667, 0.3333, 0.4277], ["N", 0.8333, 0.6667, 0.4277], ["N", 0.8333, 0.1667, 0.4277], ["Ga", 0.0, 0.5, 0.3851], ["Ga", 0.1667, 0.8333, 0.3851], ["Ga", 0.0, 0.0, 0.3851], ["Ga", 0.1667, 0.3333, 0.3851], ["Ga", 0.3333, 0.6667, 0.3851], ["Ga", 0.3333, 0.1667, 0.3851], ["Ga", 0.5, 0.5, 0.3851], ["Ga", 0.6667, 0.8333, 0.3851], ["Ga", 0.5, 0.0, 0.3851], ["Ga", 0.6667, 0.3333, 0.3851], ["Ga", 0.8333, 0.6667, 0.3851], ["Ga", 0.8333, 0.1667, 0.3851], ["N", 0.1667, 0.6667, 0.3711], ["N", 0.3333, 1.0, 0.3711], ["N", 0.1667, 0.1667, 0.3711], ["N", 0.3333, 0.5, 0.3711], ["N", 0.5, 0.8333, 0.3711], ["N", 0.5, 0.3333, 0.3711], ["N", 0.6667, 0.6667, 0.3711], ["N", 0.8333, 1.0, 0.3711], ["N", 0.6667, 0.1667, 0.3711], ["N", 0.8333, 0.5, 0.3711], ["N", 0.0, 0.8333, 0.3711], ["N", 1.0, 0.3333, 0.3711], ["H", 0.3333, 1.0, 0.3489], ["H", 0.1667, 0.1667, 0.3489], ["H", 0.3333, 0.5, 0.3489], ["H", 0.5, 0.8333, 0.3489], ["H", 0.6667, 0.6667, 0.3489], ["H", 0.6667, 0.1667, 0.3489], ["H", 0.8333, 0.5, 0.3489], ["H", 0.0, 0.8333, 0.3489], ["H", 1.0, 0.3333, 0.3489], ["Ga", 0.9974, 0.4982, 0.0007], ["Ga", 0.1595, 0.8249, 0.0007], ["Ga", 0.9971, 0.0097, 0.9945], ["Ga", 0.1669, 0.3314, 0.0015], ["Ga", 0.3376, 0.6581, 0.0016], ["Ga", 0.3354, 0.1586, 0.9984], ["Ga", 0.4979, 0.4895, 0.0028], ["Ga", 0.669, 0.8365, 0.9975], ["Ga", 0.4974, 0.9943, 0.0015], ["Ga", 0.6656, 0.3305, 0.003], ["Ga", 0.8315, 0.6676, 0.9995], ["Ga", 0.8287, 0.1642, 0.9999], ["N", 0.1689, 0.6605, 0.0136], ["N", 0.3275, 0.9918, 0.0137], ["N", 0.1698, 0.1627, 0.0121], ["N", 0.3344, 0.4942, 0.0161], ["N", 0.502, 0.8291, 0.0141], ["N", 0.4966, 0.3231, 0.0155], ["N", 0.664, 0.6654, 0.0119], ["N", 0.8311, 0.9983, 0.0138], ["N", 0.6612, 0.1623, 0.0153], ["N", 0.8323, 0.5022, 0.0146], ["N", 0.9957, 0.8378, 0.0123], ["N", 0.9981, 0.332, 0.0138], ["Ga", 0.1672, 0.6659, 0.0566], ["Ga", 0.3326, 0.9995, 0.0565], ["Ga", 0.1667, 0.1647, 0.0555], ["Ga", 0.3331, 0.4992, 0.0577], ["Ga", 0.5013, 0.833, 0.0566], ["Ga", 0.4989, 0.331, 0.0575], ["Ga", 0.667, 0.6678, 0.056], ["Ga", 0.8336, 0.9995, 0.0559], ["Ga", 0.6663, 0.1657, 0.0572], ["Ga", 0.8335, 0.501, 0.0571], ["Ga", 0.9992, 0.8353, 0.0555], ["Ga", 0.9995, 0.3329, 0.0565], ["N", 0.0, 0.5, 0.0706], ["N", 0.1667, 0.8333, 0.0706], ["N", 0.0, 0.0, 0.0706], ["N", 0.1667, 0.3333, 0.0706], ["N", 0.3333, 0.6667, 0.0706], ["N", 0.3333, 0.1667, 0.0706], ["N", 0.5, 0.5, 0.0706], ["N", 0.6667, 0.8333, 0.0706], ["N", 0.5, 0.0, 0.0706], ["N", 0.6667, 0.3333, 0.0706], ["N", 0.8333, 0.6667, 0.0706], ["N", 0.8333, 0.1667, 0.0706], ["Ga", 0.0, 0.5, 0.1132], ["Ga", 0.1667, 0.8333, 0.1132], ["Ga", 0.0, 0.0, 0.1132], ["Ga", 0.1667, 0.3333, 0.1132], ["Ga", 0.3333, 0.6667, 0.1132], ["Ga", 0.3333, 0.1667, 0.1132], ["Ga", 0.5, 0.5, 0.1132], ["Ga", 0.6667, 0.8333, 0.1132], ["Ga", 0.5, 0.0, 0.1132], ["Ga", 0.6667, 0.3333, 0.1132], ["Ga", 0.8333, 0.6667, 0.1132], ["Ga", 0.8333, 0.1667, 0.1132], ["N", 0.1667, 0.6667, 0.1272], ["N", 0.3333, 1.0, 0.1272], ["N", 0.1667, 0.1667, 0.1272], ["N", 0.3333, 0.5, 0.1272], ["N", 0.5, 0.8333, 0.1272], ["N", 0.5, 0.3333, 0.1272], ["N", 0.6667, 0.6667, 0.1272], ["N", 0.8333, 1.0, 0.1272], ["N", 0.6667, 0.1667, 0.1272], ["N", 0.8333, 0.5, 0.1272], ["N", 0.0, 0.8333, 0.1272], ["N", 1.0, 0.3333, 0.1272], ["Ga", 0.1667, 0.6667, 0.1698], ["Ga", 0.3333, 1.0, 0.1698], ["Ga", 0.1667, 0.1667, 0.1698], ["Ga", 0.3333, 0.5, 0.1698], ["Ga", 0.5, 0.8333, 0.1698], ["Ga", 0.5, 0.3333, 0.1698], ["Ga", 0.6667, 0.6667, 0.1698], ["Ga", 0.8333, 1.0, 0.1698], ["Ga", 0.6667, 0.1667, 0.1698], ["Ga", 0.8333, 0.5, 0.1698], ["Ga", 0.0, 0.8333, 0.1698], ["Ga", 1.0, 0.3333, 0.1698], ["N", 0.0, 0.5, 0.1838], ["N", 0.1667, 0.8333, 0.1838], ["N", 0.0, 0.0, 0.1838], ["N", 0.1667, 0.3333, 0.1838], ["N", 0.3333, 0.6667, 0.1838], ["N", 0.3333, 0.1667, 0.1838], ["N", 0.5, 0.5, 0.1838], ["N", 0.6667, 0.8333, 0.1838], ["N", 0.5, 0.0, 0.1838], ["N", 0.6667, 0.3333, 0.1838], ["N", 0.8333, 0.6667, 0.1838], ["N", 0.8333, 0.1667, 0.1838], ["Ga", 0.0, 0.5, 0.2264], ["Ga", 0.1667, 0.8333, 0.2264], ["Ga", 0.0, 0.0, 0.2264], ["Ga", 0.1667, 0.3333, 0.2264], ["Ga", 0.3333, 0.6667, 0.2264], ["Ga", 0.3333, 0.1667, 0.2264], ["Ga", 0.5, 0.5, 0.2264], ["Ga", 0.6667, 0.8333, 0.2264], ["Ga", 0.5, 0.0, 0.2264], ["Ga", 0.6667, 0.3333, 0.2264], ["Ga", 0.8333, 0.6667, 0.2264], ["Ga", 0.8333, 0.1667, 0.2264], ["N", 0.1667, 0.6667, 0.2404], ["N", 0.3333, 1.0, 0.2404], ["N", 0.1667, 0.1667, 0.2404], ["N", 0.3333, 0.5, 0.2404], ["N", 0.5, 0.8333, 0.2404], ["N", 0.5, 0.3333, 0.2404], ["N", 0.6667, 0.6667, 0.2404], ["N", 0.8333, 1.0, 0.2404], ["N", 0.6667, 0.1667, 0.2404], ["N", 0.8333, 0.5, 0.2404], ["N", 0.0, 0.8333, 0.2404], ["N", 1.0, 0.3333, 0.2404], ["H", 0.3333, 1.0, 0.2626], ["H", 0.1667, 0.1667, 0.2626], ["H", 0.3333, 0.5, 0.2626], ["H", 0.5, 0.8333, 0.2626], ["H", 0.6667, 0.6667, 0.2626], ["H", 0.6667, 0.1667, 0.2626], ["H", 0.8333, 0.5, 0.2626], ["H", 0.0, 0.8333, 0.2626], ["H", 1.0, 0.3333, 0.2626], ["O", 0.381, 0.1458, 0.9565], ["O", 0.3997, 0.1671, 0.7501], ["Si", 0.293, 0.2057, 0.7708], ["N", 0.8545, 0.3571, 0.6994], ["O", 0.4795, 0.8447, 0.7002], ["O", 0.7222, 0.0553, 0.6921], ["Al", 0.1303, 0.2694, 0.7281], ["Al", 0.0032, 0.9431, 0.754], ["Al", 0.3155, 0.3624, 0.8262], ["O", 0.5596, 0.6046, 0.9186], ["O", 0.3132, 0.1526, 0.8802], ["O", 0.2285, 0.7371, 0.8636], ["O", 0.0144, 0.5454, 0.6537], ["Al", 0.3449, 0.8713, 0.8365], ["Si", 0.1728, 0.0089, 0.89], ["O", 0.8348, 0.6701, 0.9556], ["Si", 0.5798, 0.9335, 0.6737], ["Al", 0.2057, 0.7565, 0.9014], ["O", 0.9475, 0.4991, 0.9599], ["Al", 0.0939, 0.9073, 0.8261], ["N", 0.603, 0.015, 0.7552], ["N", 0.5298, 0.0872, 0.9065], ["Al", 0.8719, 0.3759, 0.7388], ["O", 0.3119, 0.0102, 0.7023], ["N", 0.9815, 0.0643, 0.9557], ["Al", 0.5217, 0.1181, 0.7657], ["N", 0.8128, 0.0643, 0.9037], ["O", 0.8531, 0.811, 0.9042], ["Al", 0.5159, 0.3517, 0.6654], ["O", 0.6196, 0.9706, 0.8548], ["Si", 0.174, 0.8812, 0.7159], ["O", 0.0939, 0.4942, 0.8191], ["O", 0.4652, 0.4789, 0.654], ["O", 0.0466, 0.3106, 0.9132], ["Si", 0.4694, 0.6776, 0.817], ["O", 0.0165, 0.5572, 0.7457], ["Al", 0.1919, 0.1868, 0.6651], ["N", 0.2584, 0.299, 0.6988], ["Al", 0.4892, 0.8404, 0.7385], ["N", 0.7974, 0.1658, 0.9602], ["Si", 0.9794, 0.6554, 0.9453], ["N", 0.8159, 0.0582, 0.801], ["Al", 0.9203, 0.7089, 0.8825], ["O", 0.8679, 0.2354, 0.7568], ["Al", 0.048, 0.3287, 0.8395], ["O", 0.9129, 0.2984, 0.8622], ["Al", 0.6828, 0.6712, 0.8368], ["N", 0.3561, 0.1773, 0.6526], ["O", 0.1984, 0.3509, 0.8569], ["Si", 0.9027, 0.2565, 0.8962], ["Al", 0.1875, 0.6624, 0.6694], ["O", 0.3085, 0.6269, 0.6492], ["O", 0.7738, 0.4488, 0.7556], ["N", 0.0142, 0.6652, 0.91], ["O", 0.8634, 0.6744, 0.6528], ["O", 0.8706, 0.2193, 0.6507], ["Al", 0.2591, 0.8465, 0.778], ["O", 0.9553, 0.0886, 0.8469], ["Si", 0.7735, 0.0684, 0.7653], ["Al", 0.1653, 0.4381, 0.7884], ["Al", 0.6354, 0.0279, 0.8897], ["O", 0.5068, 0.0127, 0.6551], ["Al", 0.7479, 0.4629, 0.848], ["O", 0.9299, 0.5869, 0.8522], ["O", 0.6384, 0.7533, 0.803], ["N", 0.36, 0.5211, 0.7998], ["Al", 0.8059, 0.3234, 0.9463], ["O", 0.2005, 0.3615, 0.9626], ["Si", 0.982, 0.1011, 0.8103], ["Al", 0.3697, 0.4832, 0.9448], ["Al", 0.5155, 0.3164, 0.9443], ["O", 0.5302, 0.7087, 0.7486], ["Al", 0.3903, 0.2765, 0.7196], ["Al", 0.3461, 0.012, 0.6648], ["Al", 0.498, 0.1917, 0.8803], ["O", 0.0475, 0.0272, 0.6537], ["O", 0.3001, 0.3489, 0.9177], ["N", 0.1659, 0.8006, 0.8135], ["Al", 0.8475, 0.4945, 0.674], ["O", 0.7082, 0.5361, 0.8172], ["O", 0.6084, 0.2899, 0.85], ["Al", 0.275, 0.2931, 0.8821], ["O", 0.1147, 0.7735, 0.9626], ["Al", 0.4486, 0.5364, 0.7638], ["Al", 0.9132, 0.9661, 0.879], ["Al", 0.7295, 0.7352, 0.9326], ["Al", 0.6633, 0.4442, 0.7828], ["Al", 0.3971, 0.0098, 0.9342], ["O", 0.965, 0.177, 0.705], ["N", 0.1347, 0.1338, 0.7534], ["O", 0.2337, 0.9347, 0.9119], ["O", 0.31, 0.7504, 0.7532], ["Al", 0.7381, 0.9565, 0.8332], ["O", 0.3628, 0.7886, 0.9174], ["O", 0.5469, 0.3477, 0.9067], ["N", 0.3375, 0.2243, 0.8073], ["O", 0.0327, 0.8892, 0.7095], ["O", 0.1605, 0.883, 0.7521], ["N", 0.0556, 0.8945, 0.8653], ["Al", 0.888, 0.771, 0.6848], ["O", 0.1786, 0.3285, 0.6484], ["O", 0.8771, 0.754, 0.7596], ["Al", 0.7078, 0.7557, 0.7629], ["O", 0.1643, 0.7352, 0.7048], ["O", 0.2181, 0.545, 0.6963], ["Si", 0.8601, 0.2224, 0.685], ["O", 0.4323, 0.3975, 0.8609], ["O", 0.1688, 0.4384, 0.7494], ["O", 0.8581, 0.6133, 0.7037], ["N", 0.102, 0.2701, 0.8059], ["O", 0.6844, 0.3886, 0.6515], ["O", 0.2245, 0.8379, 0.6514], ["O", 0.5997, 0.2633, 0.7912], ["O", 0.518, 0.6468, 0.8481], ["O", 0.4823, 0.438, 0.9635], ["Al", 0.2987, 0.4724, 0.6709], ["O", 0.8127, 0.3225, 0.9091], ["Si", 0.822, 0.0421, 0.9434], ["Al", 0.4678, 0.171, 0.8193], ["O", 0.6289, 0.8629, 0.6503], ["O", 0.3674, 0.3627, 0.753], ["Al", 0.4799, 0.8067, 0.9449], ["O", 0.0901, 0.093, 0.9005], ["N", 0.6808, 0.8614, 0.9522], ["O", 0.4551, 0.9383, 0.9627], ["O", 0.7808, 0.8342, 0.693], ["O", 0.4083, 0.0433, 0.8479], ["O", 0.7207, 0.5843, 0.871], ["Al", 0.1804, 0.6003, 0.7298], ["Al", 0.5524, 0.4959, 0.889], ["N", 0.822, 0.9525, 0.7489], ["O", 0.6167, 0.5592, 0.7667], ["O", 0.0199, 0.9743, 0.8017], ["O", 0.411, 0.7829, 0.8163], ["Al", 0.8909, 0.6183, 0.741], ["O", 0.79, 0.8423, 0.8501], ["O", 0.3991, 0.0066, 0.7922], ["Al", 0.83, 0.9884, 0.7091], ["Al", 0.1136, 0.2267, 0.9348], ["Al", 0.094, 0.6386, 0.8361], ["O", 0.5445, 0.3485, 0.7021], ["O", 0.6662, 0.337, 0.962], ["O", 0.3928, 0.6414, 0.9624]]}, "structure_after_r2scan": {"lattice_angstrom": [[9.567, 5.524, 0.0], [-9.567, 5.524, 0.0], [0.0, 0.0, 45.884]], "sites_fractional": [["Ga", 0.0043, 0.5074, 0.6129], ["Ga", 0.1722, 0.8351, 0.6117], ["Ga", 0.0086, 0.0072, 0.6137], ["Ga", 0.1696, 0.3376, 0.6085], ["Ga", 0.3345, 0.6666, 0.6101], ["Ga", 0.339, 0.173, 0.6109], ["Ga", 0.4987, 0.5052, 0.6129], ["Ga", 0.6664, 0.8405, 0.6126], ["Ga", 0.5055, 0.0039, 0.611], ["Ga", 0.6743, 0.3437, 0.6114], ["Ga", 0.8389, 0.6731, 0.6132], ["Ga", 0.842, 0.175, 0.6124], ["N", 0.1688, 0.6694, 0.597], ["N", 0.339, 0.0042, 0.5977], ["N", 0.1715, 0.1704, 0.5964], ["N", 0.3379, 0.5038, 0.5959], ["N", 0.4995, 0.8366, 0.597], ["N", 0.5064, 0.3418, 0.5977], ["N", 0.669, 0.6728, 0.5998], ["N", 0.8381, 0.0049, 0.5992], ["N", 0.6716, 0.1726, 0.5989], ["N", 0.8396, 0.5075, 0.5976], ["N", 0.0062, 0.839, 0.5987], ["N", 0.0035, 0.3417, 0.5972], ["Ga", 0.1663, 0.6666, 0.5549], ["Ga", 0.3338, 0.0003, 0.5551], ["Ga", 0.1669, 0.1663, 0.5547], ["Ga", 0.3345, 0.5005, 0.5543], ["Ga", 0.4997, 0.8336, 0.5547], ["Ga", 0.5008, 0.3348, 0.5552], ["Ga", 0.6669, 0.6673, 0.5561], ["Ga", 0.8346, 0.0007, 0.556], ["Ga", 0.6675, 0.1677, 0.5555], ["Ga", 0.8348, 0.5014, 0.5553], ["Ga", 0.0009, 0.8343, 0.5558], ["Ga", 0.0002, 0.3351, 0.555], ["N", 0.0, 0.5, 0.5409], ["N", 0.1667, 0.8333, 0.5409], ["N", 0.0, 0.0, 0.5409], ["N", 0.1667, 0.3333, 0.5409], ["N", 0.3333, 0.6667, 0.5409], ["N", 0.3333, 0.1667, 0.5409], ["N", 0.5, 0.5, 0.5409], ["N", 0.6667, 0.8333, 0.5409], ["N", 0.5, 0.0, 0.5409], ["N", 0.6667, 0.3333, 0.5409], ["N", 0.8333, 0.6667, 0.5409], ["N", 0.8333, 0.1667, 0.5409], ["Ga", 0.0, 0.5, 0.4983], ["Ga", 0.1667, 0.8333, 0.4983], ["Ga", 0.0, 0.0, 0.4983], ["Ga", 0.1667, 0.3333, 0.4983], ["Ga", 0.3333, 0.6667, 0.4983], ["Ga", 0.3333, 0.1667, 0.4983], ["Ga", 0.5, 0.5, 0.4983], ["Ga", 0.6667, 0.8333, 0.4983], ["Ga", 0.5, 0.0, 0.4983], ["Ga", 0.6667, 0.3333, 0.4983], ["Ga", 0.8333, 0.6667, 0.4983], ["Ga", 0.8333, 0.1667, 0.4983], ["N", 0.1667, 0.6667, 0.4843], ["N", 0.3333, 1.0, 0.4843], ["N", 0.1667, 0.1667, 0.4843], ["N", 0.3333, 0.5, 0.4843], ["N", 0.5, 0.8333, 0.4843], ["N", 0.5, 0.3333, 0.4843], ["N", 0.6667, 0.6667, 0.4843], ["N", 0.8333, 1.0, 0.4843], ["N", 0.6667, 0.1667, 0.4843], ["N", 0.8333, 0.5, 0.4843], ["N", 0.0, 0.8333, 0.4843], ["N", 1.0, 0.3333, 0.4843], ["Ga", 0.1667, 0.6667, 0.4417], ["Ga", 0.3333, 1.0, 0.4417], ["Ga", 0.1667, 0.1667, 0.4417], ["Ga", 0.3333, 0.5, 0.4417], ["Ga", 0.5, 0.8333, 0.4417], ["Ga", 0.5, 0.3333, 0.4417], ["Ga", 0.6667, 0.6667, 0.4417], ["Ga", 0.8333, 1.0, 0.4417], ["Ga", 0.6667, 0.1667, 0.4417], ["Ga", 0.8333, 0.5, 0.4417], ["Ga", 0.0, 0.8333, 0.4417], ["Ga", 1.0, 0.3333, 0.4417], ["N", 0.0, 0.5, 0.4277], ["N", 0.1667, 0.8333, 0.4277], ["N", 0.0, 0.0, 0.4277], ["N", 0.1667, 0.3333, 0.4277], ["N", 0.3333, 0.6667, 0.4277], ["N", 0.3333, 0.1667, 0.4277], ["N", 0.5, 0.5, 0.4277], ["N", 0.6667, 0.8333, 0.4277], ["N", 0.5, 0.0, 0.4277], ["N", 0.6667, 0.3333, 0.4277], ["N", 0.8333, 0.6667, 0.4277], ["N", 0.8333, 0.1667, 0.4277], ["Ga", 0.0, 0.5, 0.3851], ["Ga", 0.1667, 0.8333, 0.3851], ["Ga", 0.0, 0.0, 0.3851], ["Ga", 0.1667, 0.3333, 0.3851], ["Ga", 0.3333, 0.6667, 0.3851], ["Ga", 0.3333, 0.1667, 0.3851], ["Ga", 0.5, 0.5, 0.3851], ["Ga", 0.6667, 0.8333, 0.3851], ["Ga", 0.5, 0.0, 0.3851], ["Ga", 0.6667, 0.3333, 0.3851], ["Ga", 0.8333, 0.6667, 0.3851], ["Ga", 0.8333, 0.1667, 0.3851], ["N", 0.1667, 0.6667, 0.3711], ["N", 0.3333, 1.0, 0.3711], ["N", 0.1667, 0.1667, 0.3711], ["N", 0.3333, 0.5, 0.3711], ["N", 0.5, 0.8333, 0.3711], ["N", 0.5, 0.3333, 0.3711], ["N", 0.6667, 0.6667, 0.3711], ["N", 0.8333, 1.0, 0.3711], ["N", 0.6667, 0.1667, 0.3711], ["N", 0.8333, 0.5, 0.3711], ["N", 0.0, 0.8333, 0.3711], ["N", 1.0, 0.3333, 0.3711], ["H", 0.3333, 1.0, 0.3489], ["H", 0.1667, 0.1667, 0.3489], ["H", 0.3333, 0.5, 0.3489], ["H", 0.5, 0.8333, 0.3489], ["H", 0.6667, 0.6667, 0.3489], ["H", 0.6667, 0.1667, 0.3489], ["H", 0.8333, 0.5, 0.3489], ["H", 0.0, 0.8333, 0.3489], ["H", 1.0, 0.3333, 0.3489], ["Ga", 0.9953, 0.497, 0.0003], ["Ga", 0.1569, 0.8237, 0.0004], ["Ga", 0.994, 0.0085, 0.9942], ["Ga", 0.1648, 0.3299, 0.001], ["Ga", 0.3351, 0.6564, 0.0013], ["Ga", 0.3331, 0.1569, 0.9981], ["Ga", 0.4955, 0.4877, 0.0024], ["Ga", 0.6663, 0.8349, 0.997], ["Ga", 0.4946, 0.9926, 0.0009], ["Ga", 0.6637, 0.3297, 0.0027], ["Ga", 0.8296, 0.6666, 0.9992], ["Ga", 0.8258, 0.162, 0.9995], ["N", 0.1669, 0.6592, 0.0134], ["N", 0.3255, 0.9903, 0.0135], ["N", 0.1673, 0.1612, 0.012], ["N", 0.3324, 0.4926, 0.0159], ["N", 0.4998, 0.8277, 0.0139], ["N", 0.4948, 0.3219, 0.0153], ["N", 0.6619, 0.664, 0.0118], ["N", 0.8284, 0.9967, 0.0137], ["N", 0.6588, 0.161, 0.015], ["N", 0.8307, 0.5014, 0.0145], ["N", 0.9935, 0.8364, 0.0122], ["N", 0.9961, 0.3307, 0.0135], ["Ga", 0.1669, 0.6657, 0.0565], ["Ga", 0.3324, 0.9993, 0.0563], ["Ga", 0.1665, 0.1646, 0.0554], ["Ga", 0.3329, 0.499, 0.0575], ["Ga", 0.5011, 0.8329, 0.0564], ["Ga", 0.4987, 0.3309, 0.0573], ["Ga", 0.6667, 0.6677, 0.0559], ["Ga", 0.8331, 0.9993, 0.0558], ["Ga", 0.6659, 0.1655, 0.057], ["Ga", 0.8333, 0.501, 0.0569], ["Ga", 0.9986, 0.8352, 0.0554], ["Ga", 0.9993, 0.3329, 0.0563], ["N", 0.0, 0.5, 0.0706], ["N", 0.1667, 0.8333, 0.0706], ["N", 0.0, 0.0, 0.0706], ["N", 0.1667, 0.3333, 0.0706], ["N", 0.3333, 0.6667, 0.0706], ["N", 0.3333, 0.1667, 0.0706], ["N", 0.5, 0.5, 0.0706], ["N", 0.6667, 0.8333, 0.0706], ["N", 0.5, 0.0, 0.0706], ["N", 0.6667, 0.3333, 0.0706], ["N", 0.8333, 0.6667, 0.0706], ["N", 0.8333, 0.1667, 0.0706], ["Ga", 0.0, 0.5, 0.1132], ["Ga", 0.1667, 0.8333, 0.1132], ["Ga", 0.0, 0.0, 0.1132], ["Ga", 0.1667, 0.3333, 0.1132], ["Ga", 0.3333, 0.6667, 0.1132], ["Ga", 0.3333, 0.1667, 0.1132], ["Ga", 0.5, 0.5, 0.1132], ["Ga", 0.6667, 0.8333, 0.1132], ["Ga", 0.5, 0.0, 0.1132], ["Ga", 0.6667, 0.3333, 0.1132], ["Ga", 0.8333, 0.6667, 0.1132], ["Ga", 0.8333, 0.1667, 0.1132], ["N", 0.1667, 0.6667, 0.1272], ["N", 0.3333, 1.0, 0.1272], ["N", 0.1667, 0.1667, 0.1272], ["N", 0.3333, 0.5, 0.1272], ["N", 0.5, 0.8333, 0.1272], ["N", 0.5, 0.3333, 0.1272], ["N", 0.6667, 0.6667, 0.1272], ["N", 0.8333, 1.0, 0.1272], ["N", 0.6667, 0.1667, 0.1272], ["N", 0.8333, 0.5, 0.1272], ["N", 0.0, 0.8333, 0.1272], ["N", 1.0, 0.3333, 0.1272], ["Ga", 0.1667, 0.6667, 0.1698], ["Ga", 0.3333, 1.0, 0.1698], ["Ga", 0.1667, 0.1667, 0.1698], ["Ga", 0.3333, 0.5, 0.1698], ["Ga", 0.5, 0.8333, 0.1698], ["Ga", 0.5, 0.3333, 0.1698], ["Ga", 0.6667, 0.6667, 0.1698], ["Ga", 0.8333, 1.0, 0.1698], ["Ga", 0.6667, 0.1667, 0.1698], ["Ga", 0.8333, 0.5, 0.1698], ["Ga", 0.0, 0.8333, 0.1698], ["Ga", 1.0, 0.3333, 0.1698], ["N", 0.0, 0.5, 0.1838], ["N", 0.1667, 0.8333, 0.1838], ["N", 0.0, 0.0, 0.1838], ["N", 0.1667, 0.3333, 0.1838], ["N", 0.3333, 0.6667, 0.1838], ["N", 0.3333, 0.1667, 0.1838], ["N", 0.5, 0.5, 0.1838], ["N", 0.6667, 0.8333, 0.1838], ["N", 0.5, 0.0, 0.1838], ["N", 0.6667, 0.3333, 0.1838], ["N", 0.8333, 0.6667, 0.1838], ["N", 0.8333, 0.1667, 0.1838], ["Ga", 0.0, 0.5, 0.2264], ["Ga", 0.1667, 0.8333, 0.2264], ["Ga", 0.0, 0.0, 0.2264], ["Ga", 0.1667, 0.3333, 0.2264], ["Ga", 0.3333, 0.6667, 0.2264], ["Ga", 0.3333, 0.1667, 0.2264], ["Ga", 0.5, 0.5, 0.2264], ["Ga", 0.6667, 0.8333, 0.2264], ["Ga", 0.5, 0.0, 0.2264], ["Ga", 0.6667, 0.3333, 0.2264], ["Ga", 0.8333, 0.6667, 0.2264], ["Ga", 0.8333, 0.1667, 0.2264], ["N", 0.1667, 0.6667, 0.2404], ["N", 0.3333, 1.0, 0.2404], ["N", 0.1667, 0.1667, 0.2404], ["N", 0.3333, 0.5, 0.2404], ["N", 0.5, 0.8333, 0.2404], ["N", 0.5, 0.3333, 0.2404], ["N", 0.6667, 0.6667, 0.2404], ["N", 0.8333, 1.0, 0.2404], ["N", 0.6667, 0.1667, 0.2404], ["N", 0.8333, 0.5, 0.2404], ["N", 0.0, 0.8333, 0.2404], ["N", 1.0, 0.3333, 0.2404], ["H", 0.3333, 1.0, 0.2626], ["H", 0.1667, 0.1667, 0.2626], ["H", 0.3333, 0.5, 0.2626], ["H", 0.5, 0.8333, 0.2626], ["H", 0.6667, 0.6667, 0.2626], ["H", 0.6667, 0.1667, 0.2626], ["H", 0.8333, 0.5, 0.2626], ["H", 0.0, 0.8333, 0.2626], ["H", 1.0, 0.3333, 0.2626], ["O", 0.3776, 0.1424, 0.9563], ["O", 0.3947, 0.1657, 0.7497], ["Si", 0.2884, 0.2052, 0.7704], ["N", 0.8492, 0.3537, 0.6998], ["O", 0.4753, 0.8438, 0.7002], ["O", 0.719, 0.052, 0.6923], ["Al", 0.127, 0.2676, 0.7277], ["Al", 0.9962, 0.9471, 0.7581], ["Al", 0.3031, 0.3569, 0.8257], ["O", 0.5509, 0.5993, 0.9185], ["O", 0.3045, 0.1476, 0.8798], ["O", 0.2176, 0.7364, 0.8632], ["O", 0.0101, 0.5441, 0.6537], ["Al", 0.3325, 0.8695, 0.8358], ["Si", 0.1647, 0.0052, 0.8903], ["O", 0.8291, 0.6672, 0.9555], ["Si", 0.5771, 0.9314, 0.6738], ["Al", 0.1977, 0.7533, 0.9012], ["O", 0.9435, 0.4958, 0.9598], ["Al", 0.0773, 0.9, 0.8264], ["N", 0.5966, 0.0126, 0.756], ["N", 0.5238, 0.0803, 0.9054], ["Al", 0.8648, 0.3741, 0.7394], ["O", 0.31, 0.005, 0.7024], ["N", 0.9747, 0.06, 0.9554], ["Al", 0.514, 0.1148, 0.766], ["N", 0.8044, 0.0583, 0.903], ["O", 0.8419, 0.807, 0.9034], ["Al", 0.513, 0.3501, 0.6653], ["O", 0.605, 0.9536, 0.8539], ["Si", 0.1665, 0.8778, 0.7148], ["O", 0.0845, 0.4923, 0.8188], ["O", 0.4631, 0.4773, 0.6537], ["O", 0.0387, 0.3035, 0.913], ["Si", 0.4525, 0.6697, 0.8178], ["O", 0.0103, 0.5556, 0.7458], ["Al", 0.1892, 0.1861, 0.665], ["N", 0.2562, 0.2992, 0.6985], ["Al", 0.4821, 0.8395, 0.7386], ["N", 0.7921, 0.1619, 0.9597], ["Si", 0.9738, 0.6521, 0.9452], ["N", 0.808, 0.056, 0.8027], ["Al", 0.9127, 0.7061, 0.8828], ["O", 0.8602, 0.2349, 0.7581], ["Al", 0.0428, 0.3293, 0.8398], ["O", 0.9034, 0.2894, 0.862], ["Al", 0.6721, 0.664, 0.8382], ["N", 0.3533, 0.1749, 0.6525], ["O", 0.1956, 0.3579, 0.857], ["Si", 0.8952, 0.2502, 0.8961], ["Al", 0.184, 0.6601, 0.6695], ["O", 0.3045, 0.6246, 0.6491], ["O", 0.7673, 0.4496, 0.7558], ["N", 0.0064, 0.6614, 0.9099], ["O", 0.8555, 0.6719, 0.6526], ["O", 0.8656, 0.2174, 0.651], ["Al", 0.2465, 0.8441, 0.7773], ["O", 0.975, 0.0918, 0.8483], ["Si", 0.7669, 0.0682, 0.7667], ["Al", 0.1539, 0.4334, 0.7881], ["Al", 0.6274, 0.0204, 0.8879], ["O", 0.5051, 0.0107, 0.6549], ["Al", 0.7391, 0.4594, 0.8482], ["O", 0.9204, 0.5847, 0.8521], ["O", 0.6221, 0.7593, 0.8038], ["N", 0.3501, 0.5166, 0.7996], ["Al", 0.8019, 0.3205, 0.946], ["O", 0.1975, 0.3551, 0.9621], ["Si", 0.9732, 0.099, 0.8124], ["Al", 0.3661, 0.4799, 0.9442], ["Al", 0.5115, 0.3124, 0.9442], ["O", 0.5234, 0.7067, 0.7478], ["Al", 0.3881, 0.2774, 0.7195], ["Al", 0.3443, 0.0097, 0.6651], ["Al", 0.489, 0.1844, 0.8796], ["O", 0.0439, 0.0312, 0.6527], ["O", 0.2962, 0.349, 0.9166], ["N", 0.1519, 0.797, 0.8129], ["Al", 0.8429, 0.4906, 0.6743], ["O", 0.6986, 0.5341, 0.8177], ["O", 0.6015, 0.2865, 0.8499], ["Al", 0.265, 0.2881, 0.8813], ["O", 0.1086, 0.7702, 0.9626], ["Al", 0.4422, 0.5361, 0.7639], ["Al", 0.9035, 0.963, 0.8779], ["Al", 0.7216, 0.7308, 0.9322], ["Al", 0.6561, 0.4435, 0.783], ["Al", 0.3931, 0.0055, 0.9335], ["O", 0.9609, 0.1742, 0.7053], ["N", 0.1311, 0.1333, 0.7529], ["O", 0.2278, 0.9318, 0.912], ["O", 0.3025, 0.7498, 0.7532], ["Al", 0.7004, 0.9219, 0.8284], ["O", 0.3531, 0.7812, 0.9173], ["O", 0.5394, 0.3409, 0.9066], ["N", 0.3306, 0.224, 0.8067], ["O", 0.0311, 0.8853, 0.7049], ["O", 0.1482, 0.8794, 0.7511], ["N", 0.0468, 0.8897, 0.8659], ["Al", 0.8781, 0.7645, 0.6849], ["O", 0.1783, 0.3285, 0.6481], ["O", 0.8712, 0.7548, 0.7586], ["Al", 0.7021, 0.7553, 0.7609], ["O", 0.159, 0.7308, 0.7047], ["O", 0.215, 0.5434, 0.6964], ["Si", 0.8558, 0.2197, 0.6854], ["O", 0.4244, 0.391, 0.8605], ["O", 0.1619, 0.4354, 0.7492], ["O", 0.851, 0.6083, 0.7037], ["N", 0.0933, 0.2676, 0.8063], ["O", 0.6811, 0.3858, 0.6514], ["O", 0.2234, 0.8363, 0.6513], ["O", 0.5919, 0.2617, 0.7911], ["O", 0.507, 0.6418, 0.8484], ["O", 0.4777, 0.4339, 0.9633], ["Al", 0.2958, 0.4706, 0.6711], ["O", 0.8083, 0.3199, 0.9089], ["Si", 0.8155, 0.0372, 0.9429], ["Al", 0.4593, 0.1704, 0.8191], ["O", 0.6275, 0.8613, 0.6503], ["O", 0.3653, 0.3632, 0.7526], ["Al", 0.4722, 0.8013, 0.9445], ["O", 0.0861, 0.0913, 0.9016], ["N", 0.6739, 0.8574, 0.9518], ["O", 0.4503, 0.9344, 0.9623], ["O", 0.772, 0.8277, 0.695], ["O", 0.4023, 0.0418, 0.8473], ["O", 0.7093, 0.5787, 0.8714], ["Al", 0.174, 0.5981, 0.7296], ["Al", 0.5399, 0.4862, 0.8893], ["N", 0.8168, 0.9537, 0.7501], ["O", 0.6117, 0.563, 0.7679], ["O", 0.0095, 0.9709, 0.8011], ["O", 0.3929, 0.7737, 0.8167], ["Al", 0.8866, 0.6182, 0.741], ["O", 0.7842, 0.8403, 0.8482], ["O", 0.3876, 0.0026, 0.7919], ["Al", 0.8268, 0.9859, 0.7101], ["Al", 0.1089, 0.2211, 0.9341], ["Al", 0.0842, 0.636, 0.8358], ["O", 0.5417, 0.3485, 0.7019], ["O", 0.6631, 0.3348, 0.9618], ["O", 0.387, 0.6367, 0.9621]]}, "definitions": "The barrier for holes is the channel's valence edge less the insulator's, and that for electrons is the insulator's conduction edge less the channel's. By our own rule, the glass's valence edge passes over one filled level for every 20 anions, which in oxides usually puts it 0.2 to 0.7 eV under the highest, and with nitrogen can put it further. Its conduction edge passes over up to as many empty levels that are spread over fewer than ten atoms.", "run_times": ["r²SCAN and HSE06 on the channel's crystal (4 atoms): 11 s on 16 vCPUs (Intel Xeon).", "melt, quench and vibrations of the glass with PET-MAD, 6 runs (125 atoms): 2,082 to 2,630 s each on 4 vCPUs (AMD EPYC).", "r²SCAN relaxation of the glass in the DFT code, 6 runs (125 atoms): 127 to 784 s each on 16 vCPUs (Intel Xeon).", "levels of the glass in the DFT code, once with HSE06 and twice with dielectric-dependent PBE0, 6 runs (125 atoms): 215 to 430 s each on 16 vCPUs (Intel Xeon).", "melt and quench of the insulator on the channel with PET-MAD, 10 runs (311 atoms): 1,290 to 1,848 s each on 16 vCPUs (AMD EPYC).", "r²SCAN relaxation of the stack in the DFT code, 10 runs (401 atoms): 410 to 2,162 s each on 16 vCPUs (AMD EPYC, Intel Xeon)."]}